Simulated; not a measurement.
{"formula": "HfS2", "space_group": "P-3m1", "property": "a dopant's or impurity's charge states, levels and formation energy", "of": {"defect": "interstitial Al"}, "series": ["Guests between the atoms in HfS2 (P-3m1)", "Al between the atoms in different crystals"], "results": {"r²SCAN+rVV10": {"method": {"name": "r²SCAN+rVV10 supercell at one k-point, searched from several starting structures in PBEsol, corrected for its size, and set against HSE06's band edges, with the energies of the states that are stable or nearly so from a larger supercell of 108 atoms at four k-points", "program": "VASP 6.6.1 for the supercells and the alignment of the band edges, and our DFT code for the host's permittivities, gap in HSE06 and competing phases, with our own scripts for the search, the relaxations and the size correction", "known_error": "As it's run here, against 10 measured levels of interstitials (all in Si or Ge), this method was 0.08 eV off on average, or 7% of the gap (18% at worst), where guessing mid-gap is 27% off. Any that it didn't find in the gap (2) count as at its edge. That passed our mark. The tests of the method as it's run here weren't blind: the calculation, and our rules for which values count, were refined after results on those cases had been seen, though nothing was fitted to them. Formation energies were checked only for 8 interstitial 3d metals in Si, and were 0.43 eV (16%) from measured ones on average, and mostly too low.", "formation_energies": "They are VASP's, all lowered by 0.03 eV, which is our DFT code's difference from it on single points at a charge of +3, each with its own elements. That is because VASP's PAW files here are lighter."}, "values": {"host_band_gap_in_HSE06_eV": 1.85, "stable_charges": [3, 2, 1, 0], "further_charges_may_be_stable": true, "transition_levels": [{"charges": "+3/+2", "rests_on": "a hydrogen-like model with r²SCAN's band mass", "above_valence_band_eV": 1.63, "below_conduction_band_eV": 0.22, "kind": "shallow donor"}, {"charges": "+2/+1", "rests_on": "a hydrogen-like model with r²SCAN's band mass", "above_valence_band_eV": 1.76, "below_conduction_band_eV": 0.1, "kind": "shallow donor"}, {"charges": "+1/0", "rests_on": "a hydrogen-like model with r²SCAN's band mass", "above_valence_band_eV": 1.83, "below_conduction_band_eV": 0.02, "kind": "shallow donor"}], "formation_energy_with_fermi_level_at_valence_band_top_eV": {"+3": -3.68, "+2": -2.04, "+1": -0.28, "0": 1.54}, "formation_energy_with_fermi_level_in_mid_gap_eV": -0.9, "growth_for_these_energies": {"favours_the_defect": "most", "chemical_potentials_from_elements_at_0_K_eV": {"Al": -0.42}, "in_equilibrium_with": ["solid Al₂S₃ from the Materials Project", "solid Hf₃S₅ (structure from our own calculations)"]}}, "bader_charges": {"method": "Bader's partition of r²SCAN+rVV10's density in our DFT code, on VASP's structures and spins, in units of e. They are usually much smaller than formal charges.", "by_the_cell's_charge": {"+3": {"guest": 2.39, "nearest_neighbours": [{"element": "S", "count": 6, "mean_charge": -1.28, "in_the_perfect_crystal": -1.12}]}}}, "second_code": {"method": "Our DFT code repeated the stable states in r²SCAN+rVV10 as single points on VASP's structures and spins, with its own PAW files and its own energies of the elements. It then searched each for a lower electronic state, with the spin free and the atoms held. The structures, the band edges, any change in a larger supercell and any hydrogen-like estimate are taken from the first calculation, so those aren't checked.", "formation_energy_from_the_elements_in_mid_gap": {"VASP_eV": -1.28, "dft_eV": -1.31, "difference_as_percent": -2.3}, "search_by_charge": {"+3": "It found no state more than 0.05 eV lower."}}}, "HSE06": {"method": {"name": "HSE06 supercell at one k-point, with the atoms relaxed from where r²SCAN+rVV10 left them after a search in PBEsol, and corrected for its size, with r²SCAN+rVV10's changes of energy in a larger supercell of 108 atoms at four k-points", "program": "Our DFT code, after the semilocal runs in VASP 6.6.1, with our own scripts for the search, the relaxations and the size correction", "known_error": "As it's run here, against 9 measured levels of interstitials (all in Si or Ge), this method was 0.13 eV off on average, or 12% of the gap (28% at worst), where guessing mid-gap is 26% off. Any that it didn't find in the gap (2) count as at its edge. That missed our pass mark, since it lacked over a fifth of the levels. It gave no value for 1 more. The tests of the method as it's run here weren't blind: the calculation, and our rules for which values count, were refined after results on those cases had been seen, though nothing was fitted to them."}, "values": {"host_band_gap_eV": 1.86, "stable_charges": [3, 2, 1, 0], "further_charges_may_be_stable": true, "transition_levels": [{"charges": "+3/+2", "rests_on": "a hydrogen-like model with r²SCAN's band mass", "above_valence_band_eV": 1.64, "below_conduction_band_eV": 0.22, "kind": "shallow donor"}, {"charges": "+2/+1", "rests_on": "a hydrogen-like model with r²SCAN's band mass", "above_valence_band_eV": 1.77, "below_conduction_band_eV": 0.1, "kind": "shallow donor"}, {"charges": "+1/0", "rests_on": "a hydrogen-like model with r²SCAN's band mass", "above_valence_band_eV": 1.84, "below_conduction_band_eV": 0.02, "kind": "shallow donor"}]}}, "DD-RSH-CAM": {"method": {"name": "DD-RSH-CAM supercell at one k-point, with the atoms relaxed from where r²SCAN+rVV10 left them after a search in PBEsol, and corrected for its size, with r²SCAN+rVV10's changes of energy in a larger supercell of 108 atoms at four k-points", "program": "Our DFT code, after the semilocal runs in VASP 6.6.1, with our own scripts for the search, the relaxations and the size correction", "known_error": "As it's run here, against 9 measured levels of interstitials (all in Si or Ge), this method was 0.23 eV off on average, or 20% of the gap (54% at worst), and mostly too high, where guessing mid-gap is 26% off. Any that it didn't find in the gap (2) count as at its edge. That missed our pass mark, since it lacked over a fifth of the levels. It gave no value for 1 more. The tests of the method as it's run here weren't blind: the calculation, and our rules for which values count, were refined after results on those cases had been seen, though nothing was fitted to them."}, "values": {"host_band_gap_eV": 2.07, "stable_charges": [3, 2, 1, 0], "further_charges_may_be_stable": true, "transition_levels": [{"charges": "+3/+2", "rests_on": "a hydrogen-like model with r²SCAN's band mass", "above_valence_band_eV": 1.85, "below_conduction_band_eV": 0.22, "kind": "shallow donor"}, {"charges": "+2/+1", "rests_on": "a hydrogen-like model with r²SCAN's band mass", "above_valence_band_eV": 1.97, "below_conduction_band_eV": 0.1, "kind": "shallow donor"}, {"charges": "+1/0", "rests_on": "a hydrogen-like model with r²SCAN's band mass", "above_valence_band_eV": 2.04, "below_conduction_band_eV": 0.02, "kind": "shallow donor"}]}}}, "agreement": "The functionals r²SCAN+rVV10, HSE06 and DD-RSH-CAM agree that this defect can turn positive (a donor level), and that it is stable at a charge of +3, +2, +1 and 0. A level counts here however deep it is, and needn't dope the crystal. Further charges may be stable in each. Of the levels that can be compared, (+3/+2) differs most: r²SCAN+rVV10, HSE06 and DD-RSH-CAM make it shallow by the same hydrogen-like model, and differ by 1% of the gap. These results aren't independent: the hybrids start from r²SCAN+rVV10's structures and spins, or from each other's, and try no other charge, and r²SCAN+rVV10 takes HSE06's band edges.", "formation_energy_from_the_elements_in_mid_gap": {"about": "The guest comes from its element at 0 K, and any atom that it replaces returns to its own, so no compound limits their chemical potentials. The Fermi level is in the middle of HSE06's gap, and each method has its own lowest charge there. The elements have r²SCAN's structures and magnetic orders in each method, but for weak moments and moves worth under 0.05 eV, and any change that r²SCAN found in a larger supercell is added in each. Unless it's noted otherwise, the r²SCAN and rev-vdW-DF2 values are VASP's, shifted by our DFT code's difference from it on single points in r²SCAN. The HSE06 value comes from the same code and supercells as its levels, with no dispersion forces. The rev-vdW-DF2 value comes from single points in VASP on r²SCAN's structures and spins, at each charge within 0.5 eV of the lowest in r²SCAN. HSE06's and rev-vdW-DF2's formation energies haven't been checked against measurements.", "r²SCAN+rVV10": {"program": "VASP, shifted towards our DFT code", "charge": 3, "energy_eV": -1.31}, "HSE06": {"program": "our DFT code", "charge": 3, "energy_eV": -1.34, "by_charge_with_fermi_level_at_valence_band_top_eV": {"+3": -4.14}}, "rev-vdW-DF2": {"program": "VASP, shifted towards our DFT code", "charge": 3, "energy_eV": -1.31}, "agreement": {"on_the_sign": "they agree", "spread_eV": 0.03, "spread_as_percent_of_the_mean_size": 2}}, "explaining_quantities": {"about": "These are for the first supercell, and the charges that came out stable, except those whose energy is only an estimate. Each functional relaxes from the last one's structure, and stops once it's predicted to gain under 8 meV more (16 in r²SCAN, after its first step), so distances may be a few hundredths of an Å off its own minimum, or still the last one's. One k-point can split bonds that should be equal, by as much as 6% for a soft centre in a narrow gap, and so a splitting of that size doesn't show a real distortion. A guest's move off its site may be false too. Orbitals are Kohn–Sham ones at the supercell's one k-point, which misses the band edges, and count from that functional's own valence-band top with no correction for the cell's charge, so they aren't transition levels. The nearest atoms needn't all be bonded.", "host_band_edges_on_r²SCAN+rVV10's_structure_with_the_mean_potentials_aligned": {"r²SCAN+rVV10": {"valence_band_top_eV": 0.0, "conduction_band_bottom_eV": 1.35}, "HSE06": {"valence_band_top_eV": -0.3, "conduction_band_bottom_eV": 1.55}}, "host_static_permittivity_in_r²SCAN_principal_values": [5.4, 35.5, 35.5], "r²SCAN+rVV10": {"moments_and_shares": "within VASP's atomic spheres", "by_charge": {"+3": {"nearest_atoms_Å": {"S": [2.45, 2.45, 2.45, 2.45, 2.45, 2.46]}, "largest_move_of_a_host_atom_Å": 0.32, "the_cell's_moment_μB": 0, "highest_filled_orbital": {"eV": -0.31, "percent_on_the_guest": 0}, "lowest_empty_orbital": {"eV": 1.52, "percent_on_the_guest": 0}}}}, "HSE06": {"moments_and_shares": "Hirshfeld's and Voronoi's, in our DFT code", "by_charge": {"+3": {"nearest_atoms_Å": {"S": [2.44, 2.45, 2.45, 2.45, 2.45, 2.45]}, "largest_move_of_a_host_atom_Å": 0.32, "the_cell's_moment_μB": 0, "highest_filled_orbital": {"eV": -0.33, "percent_on_the_guest": 1}, "lowest_empty_orbital": {"eV": 2.06, "percent_on_the_guest": 1}}}}, "DD-RSH-CAM": {"moments_and_shares": "Hirshfeld's and Voronoi's, in our DFT code", "by_charge": {"+3": {"nearest_atoms_Å": {"S": [2.44, 2.44, 2.44, 2.45, 2.45, 2.45]}, "largest_move_of_a_host_atom_Å": 0.33, "the_cell's_moment_μB": 0, "highest_filled_orbital": {"eV": -0.33, "percent_on_the_guest": 1}, "lowest_empty_orbital": {"eV": 2.27, "percent_on_the_guest": 1}}}}}, "structure": {"host": {"relaxed_in": "r²SCAN+rVV10", "relaxed_by": "our DFT code", "cell": {"a": 3.63, "c": 5.88}, "sites": [["Hf", "1a", 0, 0, 0], ["S", "2d", "1/3", "2/3", 0.2446]], "starting_structure": "a calculated one from the Materials Project"}, "defect_in_r²SCAN+rVV10": {"supercell_vectors_Å": [[10.891, 0.0, 0.0], [5.446, 9.432, 0.0], [0.0, 0.0, 11.76]], "the_16_nearest_atoms_from_the_guest_by_charge_Å": {"+3": [["S", -1.69, -0.98, -1.48], ["S", 1.7, -0.98, -1.48], ["S", 1.7, 0.98, 1.47], ["S", -1.69, 0.98, 1.48], ["S", 0.0, 1.96, -1.48], ["S", 0.0, -1.96, 1.48], ["Hf", 0.0, -0.01, 3.26], ["Hf", 0.01, 0.01, -3.26], ["S", 0.0, -4.16, -1.42], ["S", 0.01, 4.16, 1.42], ["S", -3.61, 2.08, -1.43], ["S", 3.61, -2.08, 1.43], ["S", -3.61, -2.09, 1.43], ["S", 3.61, 2.08, -1.43], ["Hf", -1.8, -3.18, -2.89], ["Hf", -3.66, 0.02, -2.9]]}}}, "notes": {"on all the methods": ["Charges from +3 to +1 were calculated, in a supercell of 54 atoms whose images lie 10.9 Å apart. There, at one mean-value k-point, away from Γ, VASP relaxed 26 defect structures with PBEsol, and then, with r²SCAN+rVV10, the best at each charge that the defect held. A relaxation stops, often at its first step in the second functional, once it is predicted to gain under 4 meV more in the first or 8 meV in the second (16 after its first step), and that gain is counted. One that runs out of steps may have up to 50 meV left. The size correction (after Kumagai and Oba) uses a static permittivity of 5 to 36 by axis. Of the structures in PBEsol, 12 began from random places, at a charge of +3. Where PBEsol left other forms near the best there, the lowest few were relaxed in r²SCAN+rVV10 too. Last, four in PBEsol began from the best structure of a nearby charge. That stage found no clearly lower state that is counted. Since the first supercell's size can decide between close structures, one more of them, at a charge of +3, was relaxed in r²SCAN+rVV10 in a larger one too. No clearly lower state came of that.", "At a charge of +3, it has 6 S at 2.45 Å.", "No run was made at a charge of 0, so a deeper state there isn't ruled out. No run was made at a negative charge, since the search stops where PBEsol shows no level of the defect's own for more electrons, so such a state isn't ruled out.", "Only its likeliest places and some random ones were calculated, so a lower one may have been missed.", "A guest that takes a host atom's site, and leaves that atom between the others, can count as this defect too, but the search often misses such forms. The values aren't compared with those of the two as separate defects, which may cost less.", "Only the nearest neighbours are listed, so longer bonds may be left out.", "Every value leaves out spin–orbit coupling, which in r²SCAN+rVV10 hardly changes the host's gap.", "The host was relaxed with its symmetry kept. On a coarser k-mesh that both codes took, VASP's gap with the supercell's PAW files differs from our DFT code's in HSE06 by −0.019 eV (−1.0%), and in DD-RSH-CAM by −0.070 eV (−3.4%). The conduction-band bottom is set by our DFT code's gap, so depths below it from VASP's cells would change by as much against VASP's own.", "DD-RSH-CAM's share of exact exchange comes from the electronic permittivity in r²SCAN, and wasn't made self-consistent. Fitted to the screening in the random-phase approximation on r²SCAN's bands, its inverse range is 1.31 Å⁻¹.", "The search can still miss a lower structure. In 91 settled defects of a random sample, twelve further random starting structures at each charge that they held lowered the least energy at some Fermi level by over 0.1 eV in 11, in r²SCAN's first supercell. The median of those falls was 0.4 eV (17% of the gap), and the largest 1.9 eV. Counting unstable charges too, 27 of 424 states fell by over 0.1 eV. This record's values include no such further random structures.", "To scale any error here, 0.1 eV is 5.4% of this crystal's gap in HSE06. The tests and other runs of ours that the methods' notes cite mostly used earlier builds of the programs."], "on r²SCAN+rVV10": ["Aligned by the mean electrostatic potential, HSE06's valence-band top lies 0.30 eV below r²SCAN+rVV10's, and its conduction-band bottom 0.20 eV above r²SCAN+rVV10's, whose gap is 1.35 eV with the supercell's settings. Unless it is said below, a deep level stays put while those edges move, so its depth changes by that edge's shift.", "With r²SCAN+rVV10, VASP also relaxed the states that are stable or nearly so in a larger supercell, of 108 atoms whose images lie 13.9 Å apart, and corrected them likewise. That changed their energies by +0.75 eV at +3. In that cell they and the perfect crystal were last relaxed with four k-points in place of one, which by itself changed their energies by up to 0.01 eV. The results include those changes, while the structures are the first cell's. Any other charge takes the change of the nearest one that was repeated. Counting from the valence-band top, the first cell alone gave (+3/+2) shallow, about 0.22 eV from the conduction-band bottom by a hydrogen-like model; (+2/+1) shallow, about 0.096 eV from the conduction-band bottom by a hydrogen-like model; (+1/0) shallow, about 0.024 eV from the conduction-band bottom by a hydrogen-like model. A still larger cell might move the formation energy by up to as much again, either way.", "The level (+3/+2) is shallow: no deeper state of its electron was found by a search that began in PBEsol, and a hydrogen-like model with a calculated band mass of 0.63 free-electron masses binds it by roughly 0.22 eV. The level (+2/+1) is shallow: no deeper state of its electron was found by a search that began in PBEsol, and a hydrogen-like model with a calculated band mass of 0.63 free-electron masses binds it by roughly 0.096 eV. The level (+1/0) is shallow: no supercell had that charge, and a hydrogen-like model with a calculated band mass of 0.63 free-electron masses binds it by roughly 0.024 eV.", "From its element at 0 K, whatever else that would form, it costs 0.42 eV less.", "With the Fermi level less than 1.23 eV above the valence-band top its energy is below zero, so it would form until it had pushed the Fermi level back.", "The chemical potentials rest on energies at 0 K in r²SCAN+rVV10, by our DFT code, of the elements, the host and any competing phases, each relaxed within its symmetry and searched for lower magnetic states in small cells. Those phases were picked from lists of known and predicted crystals by earlier calculations and learned potentials' estimates, so one may have been missed. Unmeasured cells that seem to be only the host with a little of the guest weren't counted.", "The potentials depend on a compound of which our lists have no measured structure. If it isn't really so stable, the defect would usually cost less."], "on HSE06": ["Our DFT code then relaxed the perfect cell and four of the defect's structures in HSE06, on the same lattice but without dispersion forces. The perfect cell's atoms moved by up to 0.01 Å, which gained 0.01 eV, and the defect's structures were given the same moves beforehand. The valence-band top and the gap of 1.86 eV are HSE06's by our DFT code for the crystal's own cell, whose atoms were relaxed likewise, but on a k-mesh and with its symmetry kept. That widened the gap by 0.01 eV.", "At each structure's end our DFT code searched for a lower electronic state, with the net spin free. The atoms were held in that search, so it can miss a state that is lower only once they have moved. For the states that count it found none more than 0.03 eV lower.", "With r²SCAN+rVV10, VASP also relaxed the states that are stable or nearly so in a larger supercell, of 108 atoms whose images lie 13.9 Å apart, and corrected them likewise. That changed their energies by +0.75 eV at +3. In that cell they and the perfect crystal were last relaxed with four k-points in place of one, which by itself changed their energies by up to 0.01 eV. HSE06 wasn't run in that cell, and its energies at those charges are given the same changes. Any other charge takes the change of the nearest one that was repeated.", "As the Fermi level rises through the gap, the defect's charge goes from +3 to +2, then +1, then 0. (+3/+2) is shallow: no deeper state of its electron was found, and a hydrogen-like model with a calculated band mass of 0.63 free-electron masses binds it by roughly 0.22 eV. (+2/+1) is shallow: no deeper state of its electron was found, and a hydrogen-like model with a calculated band mass of 0.63 free-electron masses binds it by roughly 0.096 eV. (+1/0) is shallow: no supercell had that charge, and a hydrogen-like model with a calculated band mass of 0.63 free-electron masses binds it by roughly 0.024 eV. No negative state was found to be stable in the gap.", "Counting from the valence-band top, the study from r²SCAN+rVV10's energies, in HSE06's gap of 1.85 eV on r²SCAN's structure, has (+3/+2) shallow, about 0.22 eV from the conduction-band bottom by a hydrogen-like model; (+2/+1) shallow, about 0.096 eV from the conduction-band bottom by a hydrogen-like model; (+1/0) shallow, about 0.024 eV from the conduction-band bottom by a hydrogen-like model.", "At a charge of +1 it can rearrange, but the best such structure that was found misses being stable by 0.79 eV where it comes nearest: it has 4 S at 2.23 Å.", "The defect's own relaxation in HSE06 gained 0.02 eV at +3, 0.02 eV at +2 and 0.02 eV at +1.", "These further numbers aren't settled. Another state at a charge of +2 isn't counted, since some of the charge is in a band. If it is counted, then by HSE06's own states, at +3, +2 and +1, (+3/+2) lies 0.13 eV inside the conduction band. The energy of so spread an electron depends on the cell. At its one k-point, the perfect crystal's lowest empty level lies 0.24 eV above the conduction-band bottom, and the electron gains up to 0.11 eV by exchange with itself.", "A shallow level's depth isn't the hybrid's own, since the model takes the mass and permittivity that the study in r²SCAN used."], "on DD-RSH-CAM": ["Our DFT code then relaxed the perfect cell and four of the defect's structures in DD-RSH-CAM, on the same lattice but without dispersion forces. The perfect cell's atoms moved by up to 0.01 Å, which gained 0.02 eV, and the defect's structures were given the same moves beforehand. The valence-band top and the gap of 2.07 eV are DD-RSH-CAM's by our DFT code for the crystal's own cell, whose atoms were relaxed likewise, but on a k-mesh and with its symmetry kept. That hardly changed the gap. DD-RSH-CAM's share of exact exchange falls from 100% at short range to 13% at long range, which is the inverse of the crystal's electronic permittivity, and is half way between at 0.4 Å. Where a band edge is made of d levels whose shell isn't full, DD-RSH-CAM's gap can be far too wide: by 1 to 3 eV in the monoxides from MnO to NiO (Liu et al., 2020, J. Phys.: Condens. Matter 32, 015502). In our tests it is 0.7 eV too wide in TiO₂, whose shell is empty, and in LiCoO₂, whose cobalt has no moment, it is 6.5 eV where HSE06 gives 4.2.", "At each structure's end our DFT code searched for a lower electronic state, with the net spin free. The atoms were held in that search, so it can miss a state that is lower only once they have moved. For the states that count it found none more than 0.03 eV lower.", "With r²SCAN+rVV10, VASP also relaxed the states that are stable or nearly so in a larger supercell, of 108 atoms whose images lie 13.9 Å apart, and corrected them likewise. That changed their energies by +0.75 eV at +3. In that cell they and the perfect crystal were last relaxed with four k-points in place of one, which by itself changed their energies by up to 0.01 eV. DD-RSH-CAM wasn't run in that cell, and its energies at those charges are given the same changes. Any other charge takes the change of the nearest one that was repeated.", "As the Fermi level rises through the gap, the defect's charge goes from +3 to +2, then +1, then 0. (+3/+2) is shallow: no deeper state of its electron was found, and a hydrogen-like model with a calculated band mass of 0.63 free-electron masses binds it by roughly 0.22 eV. (+2/+1) is shallow: no deeper state of its electron was found, and a hydrogen-like model with a calculated band mass of 0.63 free-electron masses binds it by roughly 0.096 eV. (+1/0) is shallow: no supercell had that charge, and a hydrogen-like model with a calculated band mass of 0.63 free-electron masses binds it by roughly 0.024 eV. No negative state was found to be stable in the gap.", "Counting from the valence-band top, the study from r²SCAN+rVV10's energies, in HSE06's gap of 1.9 eV, has (+3/+2) shallow, about 0.22 eV from the conduction-band bottom by a hydrogen-like model; (+2/+1) shallow, about 0.096 eV from the conduction-band bottom by a hydrogen-like model; (+1/0) shallow, about 0.024 eV from the conduction-band bottom by a hydrogen-like model.", "At a charge of +1 it can rearrange, but the best such structure that was found misses being stable by 0.57 eV where it comes nearest: it has 4 S at 2.22 Å.", "The defect's own relaxation in DD-RSH-CAM gained 0.01 eV at +3, 0.01 eV at +2 and 0.01 eV at +1.", "These further numbers aren't settled. Another state at a charge of +2 isn't counted, since some of the charge is in a band. If it is counted, then by DD-RSH-CAM's own states, at +3, +2 and +1, (+3/+2) lies 0.01 eV inside the conduction band. The energy of so spread an electron depends on the cell. At its one k-point, the perfect crystal's lowest empty level lies 0.25 eV above the conduction-band bottom, and the electron gains up to 0.23 eV by exchange with itself.", "A shallow level's depth isn't the hybrid's own, since the model takes the mass and permittivity that the study in r²SCAN used."]}, "run_times": ["HSE06 single point, with a search for lower states, in our DFT code (54 atoms): 14 s on one H200.", "HSE06 relaxation, with a search for lower states, in our DFT code (54 atoms): 14 s on one H200.", "HSE06 band edges of the host in our DFT code (3 atoms): 7 s on 16 vCPUs (AMD EPYC).", "HSE06 relaxation of the host's own cell in our DFT code (3 atoms): 13 s on 8 vCPUs (Intel Xeon).", "HSE06 band edges of the host in our DFT code (3 atoms): 11 s on 8 vCPUs (AMD EPYC).", "HSE06 relaxation, with a search for lower states, in our DFT code, 4 runs (55 atoms): 904 to 3,442 s each on 8 vCPUs (AMD EPYC, Intel Xeon).", "DD-RSH-CAM single point, with a search for lower states, in our DFT code (54 atoms): 22 s on one H200.", "DD-RSH-CAM relaxation, with a search for lower states, in our DFT code (54 atoms): 13 s on one H200.", "DD-RSH-CAM band edges of the host in our DFT code (3 atoms): 7 s on 16 vCPUs (AMD EPYC).", "DD-RSH-CAM relaxation of the host's own cell in our DFT code (3 atoms): 11 s on 8 vCPUs (AMD EPYC).", "DD-RSH-CAM band edges of the host in our DFT code (3 atoms): 16 s on 8 vCPUs (Intel Xeon).", "DD-RSH-CAM relaxation, with a search for lower states, in our DFT code, 4 runs (55 atoms): 452 to 3,913 s each on 8 vCPUs (AMD EPYC, Intel Xeon).", "HSE06 single point of a reference in our DFT code (1 atoms): 11 s on 8 vCPUs (AMD EPYC).", "r²SCAN+rVV10 single point, with a search for lower states, in our DFT code, 2 runs (54 to 55 atoms): 37 to 69 s each on 8 vCPUs (AMD EPYC, Intel Xeon).", "r²SCAN+rVV10 single point of a reference in our DFT code (1 atoms): 3 s on 8 vCPUs (AMD EPYC)."]}